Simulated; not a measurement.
{"formula": "Li2In2SiSe6", "space_group": "Cc", "property": "an insulator's gap by self-consistent GW, with excitons in the screening", "method": {"name": "QSGW with the vertex, starting from the crystal as relaxed in r²SCAN+rVV10", "program": "VASP 6.6.1; our DFT code", "as_run": ["QSGW with the vertex, by VASP on top of our DFT code's G₀W₀, on the structure that r²SCAN+rVV10 relaxed in our DFT code, without spin–orbit coupling or phonons. Starting from HSE06, the levels and orbitals are iterated in both G and the screening, first plainly and then with the attraction between electrons and holes in the screening."], "by_quantity": ["band gap, least direct gap: QSGW with the vertex"], "in_general": "Quasiparticle self-consistent GW, with a vertex that adds the attraction between electrons and holes to its screening, and so removes most of plain QSGW's excess. A like method missed measured gaps by 0.3 eV on average over 101 crystals (Großmann and colleagues, 2025). Spin–orbit coupling and phonons, which both narrow gaps, are left out. Our DFT code calculates the first step and VASP the further cycles. Our own scripts extrapolate the first step in plane waves and k-points, add the cycles' change, corrected for their coarse mesh, and interpolate onto denser bands.", "caveats": ["The vertex's step is from 3 k-points, with 68 filled bands and 49 empty ones. The numerical error is about ±0.24 eV, its largest part from the vertex's bands and cycles.", "Those differ slightly, which adds to the error of any difference between the runs, and can by itself fail a check."]}, "notes": ["QSGW with the vertex, by VASP on top of our DFT code's G₀W₀, on the structure that r²SCAN+rVV10 relaxed in our DFT code, without spin–orbit coupling or phonons. Starting from HSE06, the levels and orbitals are iterated in both G and the screening, first plainly and then with the attraction between electrons and holes in the screening.", "The attraction between electrons and holes makes the electrons screen more strongly, and that is what narrows the gap."], "values": {"band_gap_by_QSGW_with_the_vertex_in_eV": 3.23, "least_direct_gap_by_QSGW_with_the_vertex_in_eV": 3.23}, "structure": {"cell": {"a": 12.67, "b": 7.368, "c": 12.614, "beta": 109.92}, "sites": [["Li", "4a", 0, 0.1016, 0], ["Li", "4a", 0.2102, 0.3007, 0.6654], ["In", "4a", 0.0222, 0.4035, 0.3127], ["In", "4a", 0.3441, 0.0674, 0.0095], ["Si", "4a", 0.2749, 0.2328, 0.2516], ["Se", "4a", 0.0178, 0.2544, 0.4978], ["Se", "4a", 0.1979, 0.2638, 0.0627], ["Se", "4a", 0.2044, 0.0191, 0.8029], ["Se", "4a", 0.2305, 0.4795, 0.335], ["Se", "4a", 0.3959, 0.2364, 0.6222], ["Se", "4a", 0.4635, 0.2485, 0.3021]], "relaxed_in": "r²SCAN+rVV10", "starting_structure": "a measured one from the Crystallography Open Database"}, "notes_on_the_results": {"notes": ["Band gap by QSGW with the vertex: 3.23 eV, direct, at Γ.", "Between the two edge states HSE06 gives a gap of 2.46 eV, one step of GW from it gives 3.19, QSGW gives 3.49 and QSGW with the vertex gives 3.23.", "Spin–orbit coupling narrows r²SCAN's gap by 0.04 eV, which isn't included."], "on_the_method": {"uncertainty_of_the_calculation": {"band gap": "0.24 eV"}}}, "run_times": {"this_calculation": ["Our DFT code, G₀W₀@HSE06 quasiparticle energies with their ground state (22 atoms, 4 k-points, 1,389 bands, 100 eV screening cutoff): 46 s on 16 vCPUs (Intel Xeon).", "Our DFT code, G₀W₀@HSE06 quasiparticle energies with their ground state (22 atoms, 15 k-points, 1,389 bands, 100 eV screening cutoff): 3.9 min on 60 vCPUs (Intel Xeon).", "Our DFT code, G₀W₀@r²SCAN quasiparticle energies with their ground state (22 atoms, 1 k-point, 1,389 bands, 100 eV screening cutoff): 18 s on 4 vCPUs (AMD EPYC).", "Our DFT code, G₀W₀@r²SCAN quasiparticle energies with their ground state, 2 runs (22 atoms, 1 k-point): 2.4 min (1,500 bands, 105 eV screening cutoff) and 6.0 min (2,812 bands, 165 eV screening cutoff) on 16 vCPUs (Intel Xeon).", "Our DFT code, G₀W₀@r²SCAN quasiparticle energies with their ground state (22 atoms, 1 k-point, 5,418 bands, 260 eV screening cutoff): 18 min on 60 vCPUs (Intel Xeon).", "Our DFT code, r²SCAN+rVV10 single point with band energies (22 atoms, 24 k-points, bands at 5 k-points): 20 s on 16 vCPUs (Intel Xeon).", "Our DFT code, r²SCAN+rVV10 single point with band energies (22 atoms, 24 k-points, bands at 1 k-point): 18 s on 4 vCPUs (Intel Xeon).", "Our DFT code, r²SCAN single point (22 atoms, 24 k-points): 23 s on 4 vCPUs (AMD EPYC).", "Our DFT code, r²SCAN single point (22 atoms, 75 k-points): 15 s on 16 vCPUs (AMD EPYC).", "Our DFT code, r²SCAN single point with band energies (22 atoms, 24 k-points, bands at 54 k-points): 36 s on 16 vCPUs (Intel Xeon).", "Our DFT code, r²SCAN single point with band energies, 2 runs (22 atoms, 24 k-points): 18 s (bands at 1 k-point) and 22 s (bands at 5 k-points) on 4 vCPUs (AMD EPYC).", "Our DFT code, r²SCAN+SOC single point with band energies (22 atoms, 24 k-points, with a search for the band edges over many further k-points): 43 s on 16 vCPUs (AMD EPYC)."]}}